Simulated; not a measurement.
{"formula": "ZnC8O4F4·4H2O", "space_group": "P-1", "property": "infrared spectrum", "method": {"name": "r²SCAN+rVV10, from the harmonic vibrations at Γ and the Born charges, with the response to a field in r²SCAN", "program": "dft", "known_error": "In our tests of r²SCAN on 200 measured infrared and Raman lines of 41 crystals, half of the frequencies were within 1.6% and nine in ten within 7%, soft ones worst, but no intensity was compared with a measurement."}, "notes": ["By symmetry, the optical modes are 42Ag, seen in Raman spectra alone; and 42Au, seen in infrared spectra alone.", "Only a few kinds of bond are examined in naming a mode's motion, so it may also stretch others.", "The lines are at their harmonic, transverse frequencies. Stability away from Γ wasn't calculated. Intensities are areas, averaged over directions and for a mole of the formula as it's written. A relative one has the largest as 100, and is null where symmetry forbids the line. Only the main shares of the kinetic energy are given.", "Harmonic stretches of bonds to H lie several per cent above the real ones.", "The remaining notes are on the crystal's structure and ground state.", "The gap in r²SCAN+rVV10 is typically 20 to 30% too narrow, by our tests."], "values": {"infrared_active_lines": 42, "strongest_line_cm-1": 3050, "its_intensity_km_per_mol": 4693, "total_intensity_km_per_mol": 20677, "highest_polar_longitudinal_frequency_cm-1": 3758, "lines": [{"frequency_cm-1": 73, "symmetry": "Ag", "relative_intensity": null, "raman_active": true, "kinetic_energy": "O 47%, F 33%, C 19%", "motion": "turns C₈O₄F₄ groups"}, {"frequency_cm-1": 87, "symmetry": "Au", "relative_intensity": 0, "raman_active": false, "kinetic_energy": "O 32%, Zn 31%, F 21%"}, {"frequency_cm-1": 96, "symmetry": "Au", "relative_intensity": 0, "raman_active": false, "kinetic_energy": "Zn 37%, O 34%"}, {"frequency_cm-1": 100, "symmetry": "Ag", "relative_intensity": null, "raman_active": true, "kinetic_energy": "O 57%, F 27%", "motion": "turns C₈O₄F₄ groups"}, {"frequency_cm-1": 112, "symmetry": "Ag", "relative_intensity": null, "raman_active": true, "kinetic_energy": "O 49%, F 34%", "motion": "turns C₈O₄F₄ groups"}, {"frequency_cm-1": 134, "symmetry": "Au", "relative_intensity": 0, "raman_active": false, "kinetic_energy": "O 56%, F 22%", "motion": "bends C₈O₄F₄ groups"}, {"frequency_cm-1": 137, "symmetry": "Ag", "relative_intensity": null, "raman_active": true, "kinetic_energy": "F 46%, O 39%"}, {"frequency_cm-1": 140, "symmetry": "Au", "relative_intensity": 0, "raman_active": false, "kinetic_energy": "Zn 48%, O 26%"}, {"frequency_cm-1": 153, "symmetry": "Ag", "relative_intensity": null, "raman_active": true, "kinetic_energy": "O 50%, F 37%"}, {"frequency_cm-1": 154, "symmetry": "Au", "relative_intensity": 0, "raman_active": false, "kinetic_energy": "O 57%, Zn 19%", "motion": "shifts H₂O groups"}, {"frequency_cm-1": 162, "symmetry": "Au", "relative_intensity": 1, "raman_active": false, "kinetic_energy": "O 70%, Zn 18%", "motion": "shifts H₂O groups"}, {"frequency_cm-1": 168, "symmetry": "Au", "relative_intensity": 0, "raman_active": false, "kinetic_energy": "F 82%", "motion": "bends C₈O₄F₄ groups"}, {"frequency_cm-1": 170, "symmetry": "Ag", "relative_intensity": null, "raman_active": true, "kinetic_energy": "O 69%, F 23%", "motion": "bends C₈O₄F₄ groups"}, {"frequency_cm-1": 186, "symmetry": "Au", "relative_intensity": 0, "raman_active": false, "kinetic_energy": "O 50%, Zn 18%, F 16%"}, {"frequency_cm-1": 201, "symmetry": "Au", "relative_intensity": 1, "raman_active": false, "kinetic_energy": "O 67%", "motion": "bends C₈O₄F₄ groups"}, {"frequency_cm-1": 211, "symmetry": "Ag", "relative_intensity": null, "raman_active": true, "kinetic_energy": "O 75%, F 16%"}, {"frequency_cm-1": 213, "symmetry": "Ag", "relative_intensity": null, "raman_active": true, "kinetic_energy": "O 82%", "motion": "shifts H₂O groups"}, {"frequency_cm-1": 226, "symmetry": "Au", "relative_intensity": 0, "raman_active": false, "kinetic_energy": "O 50%, C 22%, F 19%"}, {"frequency_cm-1": 234, "symmetry": "Ag", "relative_intensity": null, "raman_active": true, "kinetic_energy": "O 76%", "motion": "shifts H₂O groups"}, {"frequency_cm-1": 239, "symmetry": "Au", "relative_intensity": 3, "raman_active": false, "kinetic_energy": "O 53%, C 22%, F 18%"}, {"frequency_cm-1": 255, "symmetry": "Ag", "relative_intensity": null, "raman_active": true, "kinetic_energy": "O 65%, F 20%", "motion": "bends C₈O₄F₄ groups"}, {"frequency_cm-1": 270, "symmetry": "Au", "relative_intensity": 2, "raman_active": false, "kinetic_energy": "O 59%, F 19%"}, {"frequency_cm-1": 289, "symmetry": "Ag", "relative_intensity": null, "raman_active": true, "kinetic_energy": "O 86%", "motion": "shifts H₂O groups"}, {"frequency_cm-1": 305, "symmetry": "Ag", "relative_intensity": null, "raman_active": true, "kinetic_energy": "O 51%, C 25%, F 20%", "motion": "bends C₈O₄F₄ groups"}, {"frequency_cm-1": 324, "symmetry": "Ag", "relative_intensity": null, "raman_active": true, "kinetic_energy": "F 78%, O 15%", "motion": "bends C₈O₄F₄ groups"}, {"frequency_cm-1": 329, "symmetry": "Au", "relative_intensity": 0, "raman_active": false, "kinetic_energy": "F 82%", "motion": "bends C₈O₄F₄ groups"}, {"frequency_cm-1": 345, "symmetry": "Au", "relative_intensity": 4, "raman_active": false, "kinetic_energy": "O 67%, Zn 20%", "motion": "shifts H₂O groups"}, {"frequency_cm-1": 357, "symmetry": "Au", "relative_intensity": 2, "raman_active": false, "kinetic_energy": "F 56%, O 27%", "motion": "bends C₈O₄F₄ groups"}, {"frequency_cm-1": 365, "symmetry": "Ag", "relative_intensity": null, "raman_active": true, "kinetic_energy": "O 63%, C 24%", "motion": "bends C₈O₄F₄ groups"}, {"frequency_cm-1": 369, "symmetry": "Au", "relative_intensity": 1, "raman_active": false, "kinetic_energy": "O 73%, Zn 17%", "motion": "shifts H₂O groups"}, {"frequency_cm-1": 397, "symmetry": "Ag", "relative_intensity": null, "raman_active": true, "kinetic_energy": "O 72%, C 19%"}, {"frequency_cm-1": 409, "symmetry": "Ag", "relative_intensity": null, "raman_active": true, "kinetic_energy": "C 81%, F 17%", "motion": "bends C₈O₄F₄ groups"}, {"frequency_cm-1": 440, "symmetry": "Au", "relative_intensity": 0, "raman_active": false, "kinetic_energy": "O 55%, C 33%", "motion": "bends C₈O₄F₄ groups"}, {"frequency_cm-1": 447, "symmetry": "Ag", "relative_intensity": null, "raman_active": true, "kinetic_energy": "F 60%, C 35%", "motion": "bends C₈O₄F₄ groups"}, {"frequency_cm-1": 471, "symmetry": "Au", "relative_intensity": 12, "raman_active": false, "kinetic_energy": "H 74%, O 17%", "motion": "turns H₂O groups"}, {"frequency_cm-1": 480, "symmetry": "Ag", "relative_intensity": null, "raman_active": true, "kinetic_energy": "H 71%", "motion": "turns H₂O groups"}, {"frequency_cm-1": 492, "symmetry": "Ag", "relative_intensity": null, "raman_active": true, "kinetic_energy": "O 35%, C 31%, H 26%", "motion": "bends C₈O₄F₄ groups"}, {"frequency_cm-1": 496, "symmetry": "Au", "relative_intensity": 0, "raman_active": false, "kinetic_energy": "O 38%, F 35%, C 21%", "motion": "bends C₈O₄F₄ groups"}, {"frequency_cm-1": 518, "symmetry": "Ag", "relative_intensity": null, "raman_active": true, "kinetic_energy": "F 69%, C 22%"}, {"frequency_cm-1": 556, "symmetry": "Au", "relative_intensity": 4, "raman_active": false, "kinetic_energy": "H 91%", "motion": "turns H₂O groups"}, {"frequency_cm-1": 570, "symmetry": "Ag", "relative_intensity": null, "raman_active": true, "kinetic_energy": "H 90%", "motion": "turns H₂O groups"}, {"frequency_cm-1": 602, "symmetry": "Au", "relative_intensity": 11, "raman_active": false, "kinetic_energy": "H 45%, C 40%"}, {"frequency_cm-1": 622, "symmetry": "Au", "relative_intensity": 15, "raman_active": false, "kinetic_energy": "H 47%, C 34%, O 15%"}, {"frequency_cm-1": 656, "symmetry": "Ag", "relative_intensity": null, "raman_active": true, "kinetic_energy": "H 85%", "motion": "turns H₂O groups"}, {"frequency_cm-1": 667, "symmetry": "Au", "relative_intensity": 0, "raman_active": false, "kinetic_energy": "C 94%", "motion": "bends C₈O₄F₄ groups"}, {"frequency_cm-1": 679, "symmetry": "Ag", "relative_intensity": null, "raman_active": true, "kinetic_energy": "C 84%", "motion": "bends C₈O₄F₄ groups"}, {"frequency_cm-1": 699, "symmetry": "Au", "relative_intensity": 5, "raman_active": false, "kinetic_energy": "H 88%", "motion": "turns H₂O groups"}, {"frequency_cm-1": 743, "symmetry": "Au", "relative_intensity": 8, "raman_active": false, "kinetic_energy": "C 38%, O 36%, F 24%", "motion": "bends C₈O₄F₄ groups"}, {"frequency_cm-1": 753, "symmetry": "Ag", "relative_intensity": null, "raman_active": true, "kinetic_energy": "H 87%", "motion": "turns H₂O groups"}, {"frequency_cm-1": 772, "symmetry": "Ag", "relative_intensity": null, "raman_active": true, "kinetic_energy": "O 41%, H 30%, C 26%"}, {"frequency_cm-1": 785, "symmetry": "Ag", "relative_intensity": null, "raman_active": true, "kinetic_energy": "C 85%", "motion": "bends C₈O₄F₄ groups"}, {"frequency_cm-1": 790, "symmetry": "Au", "relative_intensity": 3, "raman_active": false, "kinetic_energy": "H 94%", "motion": "turns H₂O groups"}, {"frequency_cm-1": 796, "symmetry": "Au", "relative_intensity": 2, "raman_active": false, "kinetic_energy": "C 82%", "motion": "bends C₈O₄F₄ groups"}, {"frequency_cm-1": 823, "symmetry": "Ag", "relative_intensity": null, "raman_active": true, "kinetic_energy": "H 75%", "motion": "turns H₂O groups"}, {"frequency_cm-1": 845, "symmetry": "Ag", "relative_intensity": null, "raman_active": true, "kinetic_energy": "C 85%", "motion": "bends C₈O₄F₄ groups"}, {"frequency_cm-1": 898, "symmetry": "Au", "relative_intensity": 2, "raman_active": false, "kinetic_energy": "C 45%, O 30%", "motion": "stretches C–C"}, {"frequency_cm-1": 997, "symmetry": "Au", "relative_intensity": 10, "raman_active": false, "kinetic_energy": "C 58%, F 39%"}, {"frequency_cm-1": 1011, "symmetry": "Ag", "relative_intensity": null, "raman_active": true, "kinetic_energy": "H 77%, C 16%", "motion": "turns H₂O groups"}, {"frequency_cm-1": 1020, "symmetry": "Au", "relative_intensity": 7, "raman_active": false, "kinetic_energy": "H 84%", "motion": "turns H₂O groups"}, {"frequency_cm-1": 1048, "symmetry": "Ag", "relative_intensity": null, "raman_active": true, "kinetic_energy": "C 50%, O 31%", "motion": "stretches C–C"}, {"frequency_cm-1": 1135, "symmetry": "Ag", "relative_intensity": null, "raman_active": true, "kinetic_energy": "C 66%, F 32%", "motion": "stretches C–F"}, {"frequency_cm-1": 1266, "symmetry": "Au", "relative_intensity": 0, "raman_active": false, "kinetic_energy": "C 73%, O 16%"}, {"frequency_cm-1": 1362, "symmetry": "Au", "relative_intensity": 0, "raman_active": false, "kinetic_energy": "C 100%", "motion": "stretches C–C antisymmetrically"}, {"frequency_cm-1": 1383, "symmetry": "Ag", "relative_intensity": null, "raman_active": true, "kinetic_energy": "C 83%"}, {"frequency_cm-1": 1388, "symmetry": "Au", "relative_intensity": 46, "raman_active": false, "kinetic_energy": "C 68%, O 29%", "motion": "stretches C–O symmetrically"}, {"frequency_cm-1": 1420, "symmetry": "Ag", "relative_intensity": null, "raman_active": true, "kinetic_energy": "C 63%, O 30%", "motion": "stretches C–O symmetrically"}, {"frequency_cm-1": 1460, "symmetry": "Au", "relative_intensity": 7, "raman_active": false, "kinetic_energy": "C 92%"}, {"frequency_cm-1": 1468, "symmetry": "Au", "relative_intensity": 4, "raman_active": false, "kinetic_energy": "C 94%", "motion": "stretches C–C"}, {"frequency_cm-1": 1571, "symmetry": "Au", "relative_intensity": 57, "raman_active": false, "kinetic_energy": "C 52%, H 27%, O 20%", "motion": "stretches C–O antisymmetrically"}, {"frequency_cm-1": 1578, "symmetry": "Ag", "relative_intensity": null, "raman_active": true, "kinetic_energy": "C 74%, O 20%", "motion": "stretches C–O antisymmetrically"}, {"frequency_cm-1": 1610, "symmetry": "Ag", "relative_intensity": null, "raman_active": true, "kinetic_energy": "C 53%, H 42%"}, {"frequency_cm-1": 1623, "symmetry": "Au", "relative_intensity": 6, "raman_active": false, "kinetic_energy": "H 75%, C 15%", "motion": "bends H₂O groups"}, {"frequency_cm-1": 1628, "symmetry": "Ag", "relative_intensity": null, "raman_active": true, "kinetic_energy": "H 46%, C 43%"}, {"frequency_cm-1": 1652, "symmetry": "Ag", "relative_intensity": null, "raman_active": true, "kinetic_energy": "H 92%", "motion": "bends H₂O groups"}, {"frequency_cm-1": 1672, "symmetry": "Ag", "relative_intensity": null, "raman_active": true, "kinetic_energy": "C 99%", "motion": "stretches C–C antisymmetrically"}, {"frequency_cm-1": 1672, "symmetry": "Au", "relative_intensity": 2, "raman_active": false, "kinetic_energy": "H 84%", "motion": "bends H₂O groups"}, {"frequency_cm-1": 3048, "symmetry": "Ag", "relative_intensity": null, "raman_active": true, "kinetic_energy": "H 93%", "motion": "stretches O–H"}, {"frequency_cm-1": 3050, "symmetry": "Au", "relative_intensity": 100, "raman_active": false, "kinetic_energy": "H 94%", "motion": "stretches O–H"}, {"frequency_cm-1": 3420, "symmetry": "Ag", "relative_intensity": null, "raman_active": true, "kinetic_energy": "H 95%", "motion": "stretches O–H"}, {"frequency_cm-1": 3426, "symmetry": "Au", "relative_intensity": 41, "raman_active": false, "kinetic_energy": "H 94%", "motion": "stretches O–H"}, {"frequency_cm-1": 3621, "symmetry": "Au", "relative_intensity": 50, "raman_active": false, "kinetic_energy": "H 94%", "motion": "stretches O–H"}, {"frequency_cm-1": 3621, "symmetry": "Ag", "relative_intensity": null, "raman_active": true, "kinetic_energy": "H 94%", "motion": "stretches O–H"}, {"frequency_cm-1": 3737, "symmetry": "Ag", "relative_intensity": null, "raman_active": true, "kinetic_energy": "H 94%", "motion": "stretches O–H"}, {"frequency_cm-1": 3744, "symmetry": "Au", "relative_intensity": 30, "raman_active": false, "kinetic_energy": "H 94%", "motion": "stretches O–H"}]}, "structure": {"cell": {"a": 5.04, "b": 6.481, "c": 8.954, "alpha": 73.26, "beta": 91.04, "gamma": 74.15}, "sites": [["Zn", "1a", 0, 0, 0], ["H", "2i", 0.1604, 0.1773, 0.209], ["H", "2i", 0.1853, 0.5916, 0.0847], ["H", "2i", 0.3138, 0.6596, 0.9277], ["H", "2i", 0.4225, -0.0049, 0.1815], ["C", "2i", 0.1843, 0.3673, 0.7638], ["C", "2i", 0.3421, 0.438, 0.6265], ["C", "2i", 0.3838, 0.3272, 0.513], ["C", "2i", 0.4593, 0.6134, 0.6087], ["O", "2i", 0.0204, 0.5201, 0.8052], ["O", "2i", 0.2283, 0.1586, 0.8269], ["O", "2i", 0.2207, 0.0366, 0.1837], ["O", "2i", 0.2927, 0.6925, 0.0263], ["F", "2i", 0.2669, 0.165, 0.5168], ["F", "2i", 0.4297, 0.7276, 0.7135]], "relaxed_in": "r²SCAN+rVV10", "starting_structure": "a measured one from the Crystallography Open Database"}, "ground_state": {"method": "r²SCAN+rVV10", "program": "dft", "energy_above_hull_meV_per_atom": 202, "magnetic_order": "none"}, "notes_on_the_results": {"notes": ["The Born charges, as means over directions and each element's atoms, are 2.38 for Zn, 0.62 for H, 0.75 for C, −1.31 for O and −0.71 for F. A line's dipole needn't follow from the mean Born charges, since their principal values run from 2.00 to 2.93 for Zn, from 0.26 to 1.63 for H, from −0.85 to 2.81 for C, from −2.54 to −0.54 for O and from −1.77 to −0.15 for F.", "The remaining notes are on the crystal's structure and ground state.", "Its volume ends 8% smaller than in the measured structure from which it began. The calculation leaves out thermal and zero-point expansion."]}, "run_times": {"this_property": ["r²SCAN+rVV10 finite-difference Γ-point phonons with their ground state (29 atoms, 48 k-points): 6.0 min on 16 vCPUs (AMD EPYC).", "r²SCAN DFPT permittivity and Born charges with their ground state (29 atoms, 48 k-points, further k-points of its own for the field's response): 21 s on 16 vCPUs (AMD EPYC).", "Together these used 1.7 vCPU-hours."]}}